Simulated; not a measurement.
{"material": "amorphous SiO₂/largely crystalline HfO₂ with an oxide layer of 75% Rb and 25% Mg", "family": "dipole layers between amorphous silica and largely crystalline hafnia", "design": {"dopant": "Rb", "codopant": "Mg", "share": 25}, "added_cations_1e14_per_cm2": {"Mg": 1.81, "Rb": 5.44}, "method": "Learned potentials made this structure. NEP89 quenched the two films, and PET-MAD relaxed them, and then, with every mass set to 25 u, melted the middle of the stack at 5000 K, held it at 3200 K for 4.5 ps, cooled it to 1400 K in 9 ps and then to 100 K, and relaxed it. r²SCAN at 500 eV (PAW, Γ point, dipole correction) then relaxed it for up to 12 steps, towards 0.12 eV/Å. Atoms tagged 0 stayed where the potentials put them, and those tagged 2 moved as one body. The undoped stacks' and crystalline oxides' values were calculated beforehand in the DFT code, with the same PAW files. A threshold shift is the vacuum step of a blank, which is the same stack with a layer of HfO₂, less this stack's.", "check_against_measurements": "This method missed its check: for six elements, differences between mean shifts were 0.32 V off, where 0.25 was allowed and predicting no change gives 0.44. That supports a large change's direction, and not its size. The other quantities are unchecked. No measured shift was compared for Rb.", "limits": "There is no silicon channel, gate metal or fixed charge, and the layer was put at the interface by hand. The potentials have no explicit long-range electrostatics. PET-MAD's energies favour large dipoles more than r²SCAN's do, so it probably exaggerates differences between layers. The slab's free faces can set its gap. The melt's height is fixed by an assumed volume for each oxide, which the added thickness mostly repeats.", "note": "This is one small glass. Its step scatters from glass to glass by 0.6 to 1.2 V, depending on the layer, so only the mean of many is a prediction. A state's shares are as the DFT code divides it among the atoms, and another division would give other shares.", "zero_of_the_shifts": "The blank only adds HfO₂ to HfO₂, which should shift nothing, yet its vacuum step lies 0.26 ± 0.05 V from that of the stack with no layer, for an unknown cause. So the zero of these shifts is unsure by about that much, and those from the blank were mostly more negative than the measured ones.", "threshold_shift_of_all_cells_V": {"mean": -1.719, "standard_error": 0.12, "cells": 122, "mean_from_the_stack_with_no_layer": -1.463}, "r2SCAN": {"vacuum_step_hafnia_less_silica_eV": -0.205, "slab_gap_eV": 3.827, "highest_filled_state_shares": {"O": 0.94, "Si": 0.03, "Hf": 0.0, "Rb": 0.03, "Mg": 0.0}, "lowest_empty_state_shares": {"O": 0.58, "Si": 0.09, "Hf": 0.1, "Rb": 0.2, "Mg": 0.03}, "threshold_shift_V": -1.16, "largest_force_left_eV_per_angstrom": 0.219, "dopants": {"Mg": {"effective_coordination_number": 3.67, "oxygen_bond_angstrom": 1.957, "share_of_its_oxygens_on_Si": 0.5, "share_of_its_oxygens_on_Hf": 0.33}, "Rb": {"effective_coordination_number": 5.73, "oxygen_bond_angstrom": 2.881, "share_of_its_oxygens_on_Si": 0.66, "share_of_its_oxygens_on_Hf": 0.34}}, "Si_O_Si_bridges": 46, "oxygens_on_one_Si": 5, "O_O_bonds": 0}, "structure_from_the_learned_potentials": {"cell_angstrom": [10.5, 10.5, 29.0], "elements": "O O O O O Si Si O Si Si Si Si O O O O O O Si O O O Si O Si Si O Si Si O O O O O O Si O O O O Si O O O O Si Si Si O O O Si Si Si O O O O O O O Si O O O Si O O Si Si O O Hf O O O Hf Hf O O O O Hf O O Hf O O Hf O Hf O O O Hf O O O O O Hf Hf O O O O O O O Hf O O O O O O O Hf Hf Hf Hf O O O O O Hf O O Hf Hf O O Hf Hf O O Hf Hf O Hf Hf O O Rb O Rb O Mg Rb Rb Rb O O Mg Rb O", "tags": "0001110111010010110000111011001110100011000101001010110000100111100011111221121121211121112222111222211222222112111211222111222222121121121112211111111111111", "positions_angstrom": [[0.65, 7.372, 8.752], [7.923, 1.244, 8.981], [8.606, 9.774, 5.968], [2.43, 3.353, 12.627], [3.137, 9.81, 10.391], [7.566, 6.606, 10.316], [7.054, 9.508, 6.41], [6.401, 5.412, 10.487], [7.995, 2.849, 9.352], [5.744, 4.06, 10.986], [3.577, 5.791, 7.343], [3.08, 7.145, 14.265], [9.646, 9.429, 8.275], [1.666, 3.479, 5.416], [8.82, 7.858, 10.231], [0.365, 2.667, 7.514], [0.102, 4.519, 12.54], [4.149, 6.981, 10.733], [6.63, 6.561, 7.146], [2.725, 1.775, 7.037], [2.504, 6.864, 6.743], [7.392, 6.573, 8.59], [2.735, 1.781, 12.565], [1.52, 0.875, 11.721], [6.878, 2.891, 13.543], [6.426, 0.661, 8.718], [5.662, 0.263, 10.065], [9.168, 4.24, 11.761], [10.016, 9.482, 6.707], [9.395, 3.806, 5.643], [9.149, 3.209, 10.462], [8.708, 5.682, 11.206], [10.203, 7.355, 16.178], [0.58, 0.2, 6.524], [4.907, 9.292, 12.11], [1.262, 1.297, 7.527], [8.175, 3.65, 7.956], [7.003, 2.709, 5.717], [6.532, 2.95, 10.082], [4.177, 4.241, 10.623], [0.353, 3.848, 6.367], [1.536, 0.612, 8.956], [5.041, 6.431, 7.434], [4.068, 1.389, 11.719], [3.737, 4.37, 6.597], [5.081, 7.657, 11.899], [5.783, 1.675, 6.026], [3.136, 2.977, 6.032], [8.322, 3.6, 12.975], [4.432, 2.27, 5.299], [2.724, 1.098, 13.988], [7.929, 3.869, 6.369], [3.362, 5.606, 10.309], [1.64, 10.405, 10.374], [6.676, 9.743, 7.983], [6.801, 7.912, 6.241], [5.627, 1.62, 7.66], [6.175, 0.134, 5.584], [6.662, 7.584, 11.455], [0.434, 5.36, 6.984], [0.163, 8.031, 6.291], [10.096, 8.402, 9.442], [0.469, 9.289, 10.56], [5.793, 3.709, 12.563], [4.5, 7.087, 13.348], [0.928, 6.899, 7.197], [2.892, 5.455, 8.774], [7.207, 5.324, 6.259], [4.465, 10.456, 11.073], [1.702, 4.8, 12.567], [2.008, 5.577, 11.194], [2.222, 5.747, 13.8], [10.282, 2.422, 18.527], [1.502, 10.496, 21.688], [10.246, 8.101, 23.698], [6.727, 6.39, 20.064], [6.726, 7.671, 18.467], [3.249, 1.412, 22.172], [2.174, 8.429, 13.938], [8.511, 1.13, 18.076], [6.75, 0.042, 23.643], [10.245, 1.12, 20.045], [10.247, 6.661, 22.175], [5.107, 8.844, 17.876], [5.072, 6.331, 18.017], [8.521, 5.004, 19.577], [4.998, 7.775, 21.885], [3.24, 9.066, 19.567], [1.514, 10.156, 19.433], [4.945, 3.566, 18.03], [4.998, 9.248, 23.273], [8.509, 5.247, 21.689], [3.248, 0.043, 23.645], [8.495, 7.773, 21.887], [3.227, 2.418, 18.513], [3.267, 1.1, 20.026], [3.24, 3.854, 19.898], [6.744, 8.101, 23.701], [4.998, 2.527, 21.881], [6.75, 5.292, 23.644], [4.998, 3.998, 23.272], [1.51, 5.063, 19.567], [10.289, 9.12, 19.586], [10.251, 5.292, 23.648], [3.248, 5.293, 23.646], [3.249, 8.103, 23.699], [8.509, 10.495, 21.689], [1.501, 5.245, 21.689], [10.25, 0.041, 23.646], [10.163, 7.561, 18.097], [8.565, 3.569, 17.997], [8.499, 2.524, 21.886], [3.299, 6.396, 19.938], [1.536, 6.4, 18.097], [1.562, 8.91, 17.633], [1.498, 7.774, 21.888], [8.371, 6.321, 18.066], [3.273, 7.576, 18.045], [3.247, 6.663, 22.174], [6.746, 6.662, 22.175], [1.499, 9.248, 23.274], [1.492, 1.152, 18.077], [6.733, 1.171, 19.991], [10.439, 9.869, 14.464], [5.003, 10.5, 21.688], [10.25, 2.851, 23.696], [8.499, 9.247, 23.274], [6.747, 2.852, 23.698], [1.501, 2.524, 21.884], [1.501, 3.997, 23.273], [8.513, 10.206, 19.525], [3.251, 2.852, 23.698], [6.716, 9.128, 19.885], [4.978, 5.028, 19.56], [6.748, 1.414, 22.173], [10.216, 6.357, 19.965], [6.754, 3.871, 19.794], [8.502, 3.997, 23.273], [4.981, 10.21, 19.49], [4.986, 1.121, 18.016], [6.744, 2.425, 18.416], [10.25, 1.411, 22.172], [5.0, 5.248, 21.687], [10.268, 3.849, 19.899], [9.88, 7.487, 13.153], [6.894, 1.321, 13.329], [8.179, 10.32, 11.648], [6.727, 3.306, 15.081], [1.478, 10.191, 13.526], [5.05, 10.438, 15.101], [8.905, 1.194, 15.319], [4.351, 4.448, 15.469], [8.365, 8.829, 17.985], [1.511, 3.599, 18.026], [0.909, 8.75, 15.7], [8.752, 5.081, 15.614], [3.355, 7.161, 15.858]]}, "structure_after_r2SCAN": {"cell_angstrom": [10.5, 10.5, 29.0], "elements": "O O O O O Si Si O Si Si Si Si O O O O O O Si O O O Si O Si Si O Si Si O O O O O O Si O O O O Si O O O O Si Si Si O O O Si Si Si O O O O O O O Si O O O Si O O Si Si O O Hf O O O Hf Hf O O O O Hf O O Hf O O Hf O Hf O O O Hf O O O O O Hf Hf O O O O O O O Hf O O O O O O O Hf Hf Hf Hf O O O O O Hf O O Hf Hf O O Hf Hf O O Hf Hf O Hf Hf O O Rb O Rb O Mg Rb Rb Rb O O Mg Rb O", "tags": "0001110111010010110000111011001110100011000101001010110000100111100011111221121121211121112222111222211222222112111211222111222222121121121112211111111111111", "positions_angstrom": [[0.65, 7.372, 8.752], [7.923, 1.244, 8.981], [8.606, 9.774, 5.968], [2.339, 3.271, 12.587], [3.17, 9.819, 10.36], [7.534, 6.571, 10.292], [7.054, 9.508, 6.41], [6.301, 5.438, 10.454], [8.014, 2.837, 9.335], [5.748, 4.058, 11.011], [3.577, 5.791, 7.343], [3.024, 7.031, 14.089], [9.646, 9.429, 8.275], [1.666, 3.479, 5.416], [8.831, 7.795, 10.236], [0.365, 2.667, 7.514], [0.037, 4.476, 12.478], [4.101, 6.973, 10.67], [6.63, 6.561, 7.146], [2.725, 1.775, 7.037], [2.504, 6.864, 6.743], [7.392, 6.573, 8.59], [2.638, 1.699, 12.573], [1.46, 0.827, 11.67], [6.896, 2.643, 13.445], [6.426, 0.661, 8.718], [5.658, 0.3, 10.069], [9.146, 4.125, 11.682], [10.016, 9.482, 6.707], [9.395, 3.806, 5.643], [9.245, 3.134, 10.366], [8.614, 5.545, 11.135], [10.048, 7.02, 15.771], [0.58, 0.2, 6.524], [4.888, 9.242, 12.083], [1.262, 1.297, 7.527], [8.175, 3.65, 7.956], [7.003, 2.709, 5.717], [6.587, 2.985, 10.106], [4.17, 4.204, 10.657], [0.353, 3.848, 6.367], [1.536, 0.612, 8.956], [5.041, 6.431, 7.434], [4.012, 1.34, 11.788], [3.737, 4.37, 6.597], [5.061, 7.624, 11.822], [5.783, 1.675, 6.026], [3.136, 2.977, 6.032], [8.338, 3.342, 12.831], [4.432, 2.27, 5.299], [2.521, 1.007, 13.984], [7.929, 3.869, 6.369], [3.358, 5.564, 10.301], [1.661, 10.361, 10.343], [6.676, 9.743, 7.983], [6.801, 7.912, 6.241], [5.627, 1.62, 7.66], [6.175, 0.134, 5.584], [6.655, 7.562, 11.424], [0.434, 5.36, 6.984], [0.163, 8.031, 6.291], [10.086, 8.38, 9.442], [0.498, 9.244, 10.53], [5.846, 3.677, 12.582], [4.483, 6.996, 13.241], [0.928, 6.899, 7.197], [2.892, 5.455, 8.774], [7.207, 5.324, 6.259], [4.486, 10.457, 11.096], [1.636, 4.72, 12.475], [1.963, 5.484, 11.108], [2.17, 5.658, 13.678], [10.12, 1.913, 18.096], [1.338, 9.962, 21.251], [10.083, 7.567, 23.262], [6.582, 5.861, 19.633], [6.568, 7.174, 18.078], [3.086, 0.879, 21.735], [2.167, 8.363, 13.814], [8.37, 0.647, 17.626], [6.587, -0.491, 23.206], [10.085, 0.599, 19.606], [10.084, 6.127, 21.738], [4.961, 8.382, 17.509], [4.916, 5.857, 17.63], [8.364, 4.498, 19.15], [4.834, 7.242, 21.448], [3.093, 8.595, 19.221], [1.349, 9.684, 19.036], [4.775, 3.093, 17.575], [4.835, 8.715, 22.836], [8.346, 4.713, 21.252], [3.085, -0.49, 23.208], [8.332, 7.239, 21.45], [3.059, 1.93, 18.051], [3.112, 0.616, 19.578], [3.065, 3.347, 19.439], [6.581, 7.568, 23.264], [4.835, 1.993, 21.444], [6.586, 4.758, 23.207], [4.835, 3.465, 22.835], [1.334, 4.55, 19.127], [10.104, 8.619, 19.152], [10.088, 4.758, 23.212], [3.085, 4.76, 23.209], [3.086, 7.569, 23.262], [8.346, 9.962, 21.252], [1.337, 4.712, 21.252], [10.087, -0.493, 23.209], [9.993, 7.083, 17.717], [8.424, 3.088, 17.615], [8.336, 1.99, 21.449], [3.122, 5.877, 19.525], [1.352, 5.924, 17.673], [1.423, 8.459, 17.296], [1.334, 7.24, 21.451], [8.24, 5.845, 17.642], [3.106, 7.128, 17.746], [3.084, 6.13, 21.737], [6.583, 6.129, 21.738], [1.336, 8.715, 22.837], [1.339, 0.656, 17.649], [6.577, 0.664, 19.513], [10.228, 9.648, 14.229], [4.84, 9.966, 21.251], [10.087, 2.318, 23.259], [8.336, 8.714, 22.837], [6.584, 2.319, 23.261], [1.338, 1.99, 21.448], [1.338, 3.464, 22.836], [8.333, 9.726, 19.093], [3.088, 2.318, 23.261], [6.571, 8.612, 19.494], [4.813, 4.51, 19.13], [6.584, 0.88, 21.736], [10.056, 5.842, 19.539], [6.582, 3.363, 19.343], [8.339, 3.464, 22.836], [4.844, 9.746, 19.08], [4.822, 0.64, 17.565], [6.597, 1.98, 17.923], [10.087, 0.877, 21.735], [4.836, 4.715, 21.25], [10.12, 3.332, 19.48], [9.22, 7.322, 13.205], [6.744, 1.13, 13.022], [8.547, 10.539, 11.585], [6.84, 2.896, 15.022], [1.306, 10.087, 13.408], [4.517, 9.95, 15.044], [7.954, -0.264, 15.166], [4.538, 4.354, 15.156], [8.162, 8.376, 17.527], [1.32, 3.118, 17.567], [0.735, 8.472, 15.419], [9.349, 4.341, 15.354], [3.32, 6.944, 15.648]]}, "run_times": ["melt and quench of 2 cells with the learned potential PET-MAD, 64 runs (157 atoms): 2,213 to 6,063 s each on 4 vCPUs (AMD EPYC, Intel Xeon).", "r²SCAN relaxation, 122 runs (157 atoms): 121 to 1,077 s each on 16 vCPUs (AMD EPYC, Intel Xeon).", "HSE06 single point, 4 runs (157 atoms): 434 to 821 s each on 16 vCPUs (AMD EPYC, Intel Xeon)."]}